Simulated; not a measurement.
{"subject": "A step of wet etching: the Si–H bond of SiH(GeH₃)₂–H, attacked in water by HO₂⁻, as an oxidant, with 3 further water molecules", "context": "The cluster is a free molecule that stands for one site of SiGe, with no lattice to hold it. The etchant is met in the SC-1 clean. Clusters and etchants are crossed systematically, so this needn't be a workable etch, and one step's rate isn't a film's etch rate.", "cluster_smiles": "[GeH3][SiH:1]([GeH3])[H:2]", "etchant_smiles": "[O-:3][OH:4]", "numbered_atoms": "1 is the centre, 2 leaves it, and 3 or an atom like it attacks, and parts from 4. Protons on N, O, S and halogens are free to move, so the names are of the starting forms.", "total_charge": -1, "method": {"search": "A learned potential (OrbMol-v2), with a correction for the solvent that we fitted to DFT, searched at random for the complexes, intermediates and saddles, with protons passing directly or by way of the other molecules. It kept only paths on which the named etchant breaks the named bond, though a water may bind the centre too, and which leave the cluster's other bonds whole. So an attack by another of the molecules, on another bond or on a capping group may be faster. Most of that search ran on a quicker network that we taught to copy the potential, which then refined the lowest. All structures are closed shells, so no path by way of radicals, or of the solid's own electrons and holes, was searched.", "structures_and_vibrations": "B3LYP-D4 in PySCF, in a C-PCM continuum of water with SMD's radii (but at least 2 Å for metals), then converged the lowest candidates, followed each saddle downhill to both its ends by relaxations in short steps, and gave the vibrations, by differences of its forces. Its basis is def2-SVP on H to F, and def2-TZVP on heavier atoms without the main groups' f functions, with diffuse functions on N, chalcogens and halogens. Every structure, vibration and energy here is from DFT or beyond. ", "energies": "Final energies are single points by PySCF, in the def2-TZVPD basis with density fitting, in SMD's continuum of water at 25 °C, with SMD18's radii for Br and I and at least 2 Å for each metal. Elements past Kr have def2's scalar-relativistic core potentials, and there is no other relativity, no spin–orbit coupling and no counterpoise correction. The second continuum is C-PCM, with 1.2 times the van der Waals radii (1.32 Å for H, and at least 2.4 Å for metals) and no surface tensions. The values in a vacuum are on the same structures. There most ions with two or more negative charges don't bind their last electrons, which only the basis holds in. CCSD(T) is a composite estimate of its basis limit in a vacuum, with ωB97M-V's solvation energy added: Hartree–Fock in quadruple zeta, MP2's correlation extrapolated from triple and quadruple zeta (both by PySCF), and Psi4's DLPNO-CCSD(T) less its local MP2 in triple zeta, with its normal cut-offs, but for a tight one on pairs and looser ones on triples. The bases are jun-cc-pV(n+d)Z for H, B to F and Al to Cl, cc-pwCVnZ for the d block, and aug-cc-pwCVnZ less its highest diffuse shell for the heavier p block, with core potentials from Cu on. The d block's outer cores and the heavier p block's d shells are correlated, and other cores are frozen. On 14 small reactions of ours, the local approximation was 0.014 eV (0.6% of their mean size) from canonical CCSD(T) on average, and at most 0.04 eV (3%), and bound every complex a little too weakly.", "charges_and_bond_orders": "Charges, Wiberg's bond orders (both in intrinsic atomic orbitals) and frontier levels are ωB97M-V's in SMD. Atoms are numbered by their lines in that point's own structure, and angles are in degrees.", "free_energies": "A free energy adds to each method's energy the zero-point and thermal terms of a rigid rotor and harmonic oscillator, with Grimme's free-rotor entropy for soft modes, at 1 mol/L. Each state is the lowest arrangement that was found for it, with no symmetry number or entropy of conformers, so values are for one bond. Changes of conformer and of hydrogen bonds, the moves of protons away from an intermediate's centre or within the reactants' and products' complexes, and a metal's uptake of water are all taken to be fast.", "barriers_and_rates": "The barrier is the largest rise in free energy along the path, from the separate reactants, their complex, or any intermediate that is reached before that rise's top. B3LYP-D4, with estimated thermal terms, judges which minima off the path are so reached. But where such a minimum seemed deep enough to raise the barrier, and its way in lay within about 30 kJ/mol of that top, ωB97M-V at 25 °C settles it for all methods. Every method's barrier is along the path that is lowest by ωB97M-V, which needn't be its own lowest. Rates are Eyring's, with no tunnelling or recrossing. The continuum is that of pure water at 25 °C at every temperature, which is a rough stand-in for a hot or concentrated bath, and its own entropy is counted in the energy. Bringing molecules together costs a gas's entropy here, so a barrier from the separate reactants probably grows too fast with temperature, by roughly 15 kJ/mol in 100 K, and these rates give no reliable activation energy."}, "known_errors": "These calculations missed their check against measurements, in every method. On 31 measured rates of molecules in water, ωB97M-V's barriers are 13 kJ/mol (17%) off on average, which is over a hundredfold in rate. It orders 49 of 53 clearly different pairs of molecules' rates rightly, but its differences are about as far off as the measured ones are large. Against 19 etch rates of Si, Ge and their compounds, each taken as one site's barrier, it's 27 kJ/mol (30%) off, and orders only 16 of 21 clear pairs rightly, so it doesn't predict selectivities. Its 22 activation energies are 30 kJ/mol (51%) too low on average. No molecule tested an oxidation, fluoride's attack on Si, or any bond of Si or Ge but Si–O, and nothing tested HfO₂, ZrO₂, a low-k film or any III–V compound but AlN. For Si–Si and Si–H bonds, ωB97M-V's barriers are 4 kJ/mol (5%) off on average against five etch rates of silicon, in baths with no oxidant. In our oxidations by peroxides, ωB97M-V is on average 14 kJ/mol (about 12% of the barrier) above CCSD(T) at 100 highest saddles whose O–O is over 1.7 Å, by up to 49, but on average level with it at 292 shorter ones. So a barrier with a long O–O is probably too high, and its choice between two mechanisms with unlike O–O lengths is unreliable. The products' complex is the lowest oxidised form that was found, which may lie further steps beyond the last saddle. In our own tests, three new searches in place of the one, with an earlier and less thorough way of following them up, moved 102 barriers by 4 kJ/mol (6%) on average, 13 of them by over 10, and by at most 26. Converging and vibrating the structures again in a triple-zeta basis on every atom moved 21 smaller cases' barriers by 1.2 kJ/mol (1.4%) on average, and by at most 4. The forces leave out the grid's response. Adding it, on a finer grid, moved 34 structures' free energies by 0.3 kJ/mol on average (0.4% of a typical barrier), and by at most 3.", "separate_reactants": {"about": "The zero of every level is the cluster alone at 1 mol/L, and the etchant together with its waters at 1 mol/L, each in the continuum. The etchant's waters are arranged as in a further search, for forms with fewer hydrogen bonds, whose softer vibrations lower the free energy. ", "cluster": {"centre": "Si2", "centre's_charge": 0.28, "centre's_neighbours": [{"atoms": "Si2–H7", "group": "H, which leaves", "length_ang": 1.488, "bond_order": 0.96, "charge": -0.12}, {"atoms": "Si2–Ge1", "group": "GeH₃", "length_ang": 2.391, "bond_order": 1.0, "charge": 0.23, "angle_from_the_leaving_atom": 110}, {"atoms": "Si2–Ge3", "group": "GeH₃", "length_ang": 2.39, "bond_order": 1.0, "charge": 0.23, "angle_from_the_leaving_atom": 110}, {"atoms": "Si2–H8", "group": "H", "length_ang": 1.488, "bond_order": 0.96, "charge": -0.12, "angle_from_the_leaving_atom": 108}], "highest_filled_eV": -9.557, "lowest_empty_eV": 1.316}, "etchant_with_its_waters": {"molecules": "HO₂⁻ + 3 H₂O", "highest_filled_eV": -8.871, "imaginary_modes_counted_as_real_per_cm": ["54i"]}}, "mechanism": "oxidation in several steps", "lowest_path_found": [{"point": "the reactants' complex", "molecules": "Ge₂SiH₈ + HO₂⁻ + 3 H₂O", "free_energy_at_25_C_kJ_per_mol": {"ωB97M-V": 33.9, "PBE0-D3(BJ)": 35.1, "r²SCAN-D4": 33.7, "LC-ωPBE-D3(BJ)": 35.5, "ωB97M-V in C-PCM": 43.7}, "energy_without_thermal_terms_by_ωB97M-V_kJ_per_mol": -25.0, "centre": "Si2", "centre's_charge": 0.28, "centre's_neighbours": [{"atoms": "Si2–H4", "group": "H, which leaves", "length_ang": 1.49, "bond_order": 0.96, "charge": -0.12}, {"atoms": "Si2–Ge1", "group": "GeH₃", "length_ang": 2.391, "bond_order": 1.0, "charge": 0.24, "angle_from_the_leaving_atom": 108}, {"atoms": "Si2–Ge3", "group": "GeH₃", "length_ang": 2.39, "bond_order": 1.0, "charge": 0.23, "angle_from_the_leaving_atom": 107}, {"atoms": "Si2–H13", "group": "H", "length_ang": 1.488, "bond_order": 0.96, "charge": -0.12, "angle_from_the_leaving_atom": 107}]}, {"point": "saddle 1", "what": "Between the two ends of its descents, Si2–O5 forms.", "unstable_mode_per_cm": "84i", "that_mode_mostly_changes": ["Si2–O5"], "free_energy_at_25_C_kJ_per_mol": {"ωB97M-V": 43.3, "PBE0-D3(BJ)": 47.7, "r²SCAN-D4": 42.3, "LC-ωPBE-D3(BJ)": 51.4, "ωB97M-V in C-PCM": 36.9}, "energy_without_thermal_terms_by_ωB97M-V_kJ_per_mol": -26.3, "centre": "Si2", "centre's_charge": 0.37, "centre's_neighbours": [{"atoms": "Si2–H4", "group": "H, which leaves", "length_ang": 1.485, "bond_order": 0.94, "charge": -0.14}, {"atoms": "Si2–Ge1", "group": "GeH₃", "length_ang": 2.392, "bond_order": 0.97, "charge": 0.21, "angle_from_the_leaving_atom": 120}, {"atoms": "Si2–Ge3", "group": "GeH₃", "length_ang": 2.388, "bond_order": 0.98, "charge": 0.21, "angle_from_the_leaving_atom": 117}, {"atoms": "Si2–O5", "group": "O(O)", "length_ang": 2.31, "bond_order": 0.17, "charge": -0.53, "hydrogen_bonds_accepted": 2, "angle_from_the_leaving_atom": 80}, {"atoms": "Si2–H13", "group": "H", "length_ang": 1.525, "bond_order": 0.85, "charge": -0.22, "angle_from_the_leaving_atom": 99}]}, {"point": "intermediate 1", "what": "an adduct", "molecules": "Ge₂SiH₉O₂⁻ + 3 H₂O", "free_energy_at_25_C_kJ_per_mol": {"ωB97M-V": 28.5, "PBE0-D3(BJ)": 32.2, "r²SCAN-D4": 24.9, "LC-ωPBE-D3(BJ)": 42.6, "ωB97M-V in C-PCM": 18.7}, "energy_without_thermal_terms_by_ωB97M-V_kJ_per_mol": -38.6, "centre": "Si2", "centre's_charge": 0.58, "centre's_neighbours": [{"atoms": "Si2–H4", "group": "H, which leaves", "length_ang": 1.492, "bond_order": 0.9, "charge": -0.17}, {"atoms": "Si2–Ge1", "group": "GeH₃", "length_ang": 2.41, "bond_order": 0.92, "charge": 0.15, "angle_from_the_leaving_atom": 122}, {"atoms": "Si2–Ge3", "group": "GeH₃", "length_ang": 2.558, "bond_order": 0.72, "charge": -0.01, "angle_from_the_leaving_atom": 90}, {"atoms": "Si2–O5", "group": "O(O)", "length_ang": 1.882, "bond_order": 0.39, "charge": -0.53, "hydrogen_bonds_accepted": 2, "angle_from_the_leaving_atom": 91}, {"atoms": "Si2–H13", "group": "H", "length_ang": 1.491, "bond_order": 0.9, "charge": -0.17, "angle_from_the_leaving_atom": 117}]}, {"point": "saddle 2", "what": "Between the two ends of its descents, H4–O5 forms, Si2–H4 breaks, O5–O6 breaks and H18 moves from O7 to O6.", "unstable_mode_per_cm": "638i", "that_mode_mostly_changes": ["H4–O5", "O5–O6"], "free_energy_at_25_C_kJ_per_mol": {"ωB97M-V": 101.5, "PBE0-D3(BJ)": 85.4, "r²SCAN-D4": 52.4, "LC-ωPBE-D3(BJ)": 128.7, "ωB97M-V in C-PCM": 91.6}, "energy_without_thermal_terms_by_ωB97M-V_kJ_per_mol": 34.5, "centre": "Si2", "centre's_charge": 0.64, "centre's_neighbours": [{"atoms": "Si2–H4", "group": "H, which leaves", "length_ang": 1.611, "bond_order": 0.53, "charge": -0.16}, {"atoms": "Si2–Ge1", "group": "GeH₃", "length_ang": 2.414, "bond_order": 0.91, "charge": 0.15, "angle_from_the_leaving_atom": 93}, {"atoms": "Si2–Ge3", "group": "GeH₃", "length_ang": 2.45, "bond_order": 0.81, "charge": 0.1, "angle_from_the_leaving_atom": 161}, {"atoms": "Si2–O5", "group": "O(O)", "length_ang": 1.734, "bond_order": 0.58, "charge": -0.57, "hydrogen_bonds_accepted": 1, "angle_from_the_leaving_atom": 62}, {"atoms": "Si2–H13", "group": "H", "length_ang": 1.505, "bond_order": 0.87, "charge": -0.18, "angle_from_the_leaving_atom": 94}], "other_changing_bonds": [{"atoms": "H4–O5", "length_ang": 1.735, "bond_order": 0.21}, {"atoms": "O5–O6", "length_ang": 1.7, "bond_order": 0.71}]}, {"point": "the products' complex", "molecules": "Ge₂SiH₇O⁻ + 4 H₂O", "free_energy_at_25_C_kJ_per_mol": {"ωB97M-V": -399.3, "PBE0-D3(BJ)": -397.6, "r²SCAN-D4": -400.0, "LC-ωPBE-D3(BJ)": -397.6, "ωB97M-V in C-PCM": -401.6}, "energy_without_thermal_terms_by_ωB97M-V_kJ_per_mol": -470.5, "centre": "Si2", "centre's_charge": 0.8, "centre's_neighbours": [{"atoms": "Si2–H4", "group": "H(O), which leaves", "length_ang": 3.636, "bond_order": 0, "charge": 0.4}, {"atoms": "Si2–Ge1", "group": "GeH₃", "length_ang": 2.404, "bond_order": 0.92, "charge": 0.14}, {"atoms": "Si2–Ge3", "group": "GeH₃", "length_ang": 2.404, "bond_order": 0.92, "charge": 0.14}, {"atoms": "Si2–O6", "group": "O", "length_ang": 1.617, "bond_order": 0.9, "charge": -1.02, "hydrogen_bonds_accepted": 3}, {"atoms": "Si2–H13", "group": "H", "length_ang": 1.499, "bond_order": 0.88, "charge": -0.18}]}], "barrier": {"at_25_C_kJ_per_mol": {"ωB97M-V": 101.5, "PBE0-D3(BJ)": 85.4, "r²SCAN-D4": 52.4, "LC-ωPBE-D3(BJ)": 128.7, "ωB97M-V in C-PCM": 91.6}, "range_over_the_methods_kJ_per_mol": 76.3, "that_range_as_percent_of_ωB97M-V's_barrier": 75, "by_ωB97M-V_it_runs": "from the separate reactants to saddle 2", "its_parts_by_ωB97M-V_kJ_per_mol": {"energy_in_a_vacuum": -45.9, "the_continuum": 80.4, "zero_point_energy": 6.5, "thermal_enthalpy": -3.3, "minus_T_times_entropy": 63.9}, "the_same_rise_by_the_structures'_B3LYP-D4_kJ_per_mol": 97.4}, "rates": [{"celsius": 25, "barrier_by_ωB97M-V_kJ_per_mol": 101.5, "log10_of_the_rate_per_second_with_1_mol_per_L_of_etchant": {"ωB97M-V": -5.0, "PBE0-D3(BJ)": -2.2, "r²SCAN-D4": 3.6, "LC-ωPBE-D3(BJ)": -9.8, "ωB97M-V in C-PCM": -3.3}, "log10_of_the_dilute_rate_constant_from_the_separate_reactants_by_ωB97M-V_L_per_mol_s": -5.0}, {"celsius": 80, "barrier_by_ωB97M-V_kJ_per_mol": 112.9, "log10_of_the_rate_per_second_with_1_mol_per_L_of_etchant": {"ωB97M-V": -3.8, "PBE0-D3(BJ)": -1.4, "r²SCAN-D4": 3.4, "LC-ωPBE-D3(BJ)": -7.8, "ωB97M-V in C-PCM": -2.4}}], "net_reaction": {"about": "That bond's reaction with the neutral reagent, between separate molecules in the continuum with no explicit water, each at 1 mol/L but for water, which is pure. The path's own products may differ from these, as by taking up water. Against eight measured equilibria, ωB97M-V's net reactions are 28 kJ/mol (109%) too favourable for the four in which HF replaces a borate's OH, and 6 (47%) off on average for the rest.", "smiles": "OO + [GeH3][SiH2][GeH3] >> O + O[SiH]([GeH3])[GeH3]", "free_energy_at_25_C_kJ_per_mol": {"ωB97M-V": -401.6, "PBE0-D3(BJ)": -395.4, "r²SCAN-D4": -398.2, "LC-ωPBE-D3(BJ)": -402.0, "CCSD(T)": -413.0, "ωB97M-V in C-PCM": -399.1}, "energy_without_thermal_terms_by_ωB97M-V_kJ_per_mol": -418.6}, "starts_in_the_search": 7655, "series": ["Si–H, with H or GeH₃ on the centre, in which what changes is the number of GeH₃ groups on the centre", "MH–H with two M′H₃ groups, in which what changes is the elements M and M′", "SiH(GeH₃)₂–H with each etchant"], "structures_ang": {"the separate cluster": ["Ge -1.961 -0.333 0.190", "Si 0.163 0.576 0.803", "Ge 1.845 -0.081 -0.761", "H -2.370 0.162 -1.212", "H -1.897 -1.874 0.157", "H -3.062 0.081 1.189", "H 0.534 0.108 2.167", "H 0.075 2.062 0.844", "H 1.973 -1.617 -0.805", "H 3.225 0.506 -0.394", "H 1.476 0.410 -2.177"], "the reactants' complex": ["Ge 2.019 -1.134 1.257", "Si -0.102 -2.233 1.371", "Ge -2.005 -0.798 1.195", "H -0.184 -2.919 2.692", "O 0.279 1.123 -1.196", "O 1.593 1.480 -1.730", "O 0.158 2.382 1.102", "O -1.398 2.581 -2.606", "O -0.172 -1.224 -2.306", "H 2.017 0.183 2.059", "H 2.432 -0.821 -0.194", "H 3.111 -2.046 1.860", "H -0.165 -3.288 0.324", "H -1.993 0.244 2.332", "H -2.075 -0.055 -0.150", "H -3.293 -1.640 1.343", "H 2.184 0.860 -1.268", "H 0.587 1.795 1.741", "H 0.206 1.879 0.228", "H -0.744 2.040 -2.060", "H -1.414 3.451 -2.182", "H -0.022 -0.331 -1.863", "H -1.018 -1.530 -1.949"], "saddle 1": ["Ge -1.160 0.458 1.998", "Si 1.030 1.195 1.378", "Ge 2.624 -0.548 1.025", "H 1.203 2.447 0.598", "O 0.278 0.504 -0.694", "O 1.094 1.013 -1.789", "O -2.735 -1.427 -1.906", "O -2.128 1.291 -1.460", "O -0.071 -2.042 -1.244", "H -1.749 -0.658 1.110", "H -1.127 -0.093 3.446", "H -2.182 1.620 1.998", "H 1.477 1.691 2.748", "H 1.996 -1.932 1.316", "H 3.881 -0.435 1.925", "H 3.139 -0.605 -0.435", "H 1.931 0.526 -1.682", "H -2.635 -0.455 -1.795", "H -1.842 -1.764 -1.668", "H -1.200 1.035 -1.162", "H -2.000 1.784 -2.284", "H 0.097 -1.076 -1.004", "H 0.079 -2.529 -0.421"], "intermediate 1": ["Ge -1.047 -0.836 1.609", "Si 0.231 -0.943 -0.432", "Ge -0.929 -3.124 -1.097", "H -0.251 -0.306 -1.693", "O 1.029 0.668 0.124", "O 2.017 1.139 -0.844", "O 0.365 2.871 -2.226", "O 2.421 0.557 2.468", "O -0.658 2.796 0.330", "H -0.845 -2.143 2.415", "H -0.778 0.334 2.589", "H -2.556 -0.782 1.262", "H 1.555 -1.625 -0.492", "H -0.450 -3.683 -2.487", "H -2.488 -3.114 -1.291", "H -0.739 -4.383 -0.177", "H 1.476 1.741 -1.418", "H -0.181 2.956 -1.409", "H -0.192 2.380 -2.849", "H 1.741 0.446 3.148", "H 1.909 0.596 1.621", "H -0.077 1.992 0.368", "H -1.555 2.462 0.482"], "saddle 2": ["Ge -1.082 1.799 -1.468", "Si -1.493 0.711 0.648", "Ge 0.273 1.762 1.982", "H -2.438 -0.408 -0.023", "O -1.115 -0.952 0.958", "O 0.265 -1.285 1.894", "O 2.319 -0.988 0.181", "O 1.433 -1.574 -2.320", "O -0.773 -2.844 -1.113", "H -0.547 3.249 -1.333", "H -0.018 1.039 -2.302", "H -2.343 1.873 -2.369", "H -2.636 1.437 1.304", "H 1.741 1.584 1.498", "H 0.052 3.307 1.960", "H 0.307 1.401 3.496", "H 0.059 -2.226 2.025", "H 1.554 -1.118 0.809", "H 2.557 -0.055 0.290", "H 1.790 -1.309 -1.433", "H 1.054 -0.757 -2.682", "H -0.944 -2.194 -0.399", "H -0.016 -2.453 -1.603"], "the products' complex": ["Ge -0.092 2.372 -1.619", "Si -0.935 0.199 -1.030", "Ge -2.556 0.518 0.716", "H 2.144 1.349 0.525", "O 2.305 0.399 0.624", "O 0.251 -0.797 -0.564", "O 1.372 -0.682 3.048", "O -0.247 -2.377 1.499", "O 1.631 -2.199 -2.338", "H 0.912 2.324 -2.799", "H 0.662 3.024 -0.434", "H -1.213 3.359 -2.029", "H -1.685 -0.305 -2.226", "H -3.751 1.396 0.266", "H -1.935 1.214 1.951", "H -3.152 -0.820 1.223", "H -0.085 -1.802 0.689", "H 1.767 -0.217 2.278", "H 1.536 -0.040 0.147", "H 0.756 -1.319 2.622", "H -1.196 -2.288 1.677", "H 2.403 -1.655 -2.549", "H 1.110 -1.654 -1.677"]}, "run_times": ["search by a learned potential (OrbMol-v2) plus a model of solvation, 4 runs (11 to 23 atoms): 15 to 1,137 s each on 16 vCPUs (AMD EPYC, Intel Xeon).", "convergence of saddles, with the descents to their ends, by B3LYP-D4 in C-PCM water, in PySCF, 2 runs (23 atoms): 506 to 791 s each on 8 vCPUs (AMD EPYC).", "relaxation of the lowest candidates by B3LYP-D4 in C-PCM water, in PySCF, 3 runs (23 atoms): 366 to 398 s each on 8 vCPUs (AMD EPYC, Intel Xeon).", "vibrations by B3LYP-D4 in C-PCM water, in PySCF, 5 runs (23 atoms): 527 to 693 s each on 16 vCPUs (AMD EPYC, Intel Xeon).", "relaxation of the lowest candidates by B3LYP-D4 in C-PCM water, in PySCF, 5 runs (3 to 12 atoms): 17 to 139 s each on 4 vCPUs (AMD EPYC).", "vibrations by B3LYP-D4 in C-PCM water, in PySCF, 5 runs (3 to 12 atoms): 7 to 295 s each on 4 vCPUs (AMD EPYC).", "search by a learned potential (OrbMol-v2) plus a model of solvation, 2 runs (3 to 4 atoms): 10 to 60 s each on 4 vCPUs (AMD EPYC).", "def2-TZVPD single points in PySCF, in four functionals in SMD water, and in ωB97M-V also in C-PCM and a vacuum, 10 runs (3 to 23 atoms): 18 to 970 s each on 4 vCPUs (AMD EPYC, Intel Xeon)."]}